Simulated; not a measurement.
{"step": "MoO2Cl* → MoO2* + Cl*", "face": "tetragonal MoSi₂(112)", "about": "Part of a network of reactions for the thermal atomic layer deposition of MoSi2 on itself. The slab was cut from the crystal at rev-vdW-DF2's lattice (a = 3.215, c = 7.867 Å), and is 8.3 Å thick, with its lowest 57% of atoms held and Si outermost. In rev-vdW-DF2 it had the lowest surface energy of 19 endings of 9 low-index faces that aren't polar, each in its smallest cell, at chemical potentials midway between those of the film's equilibria with its two neighbouring solids. In rev-vdW-DF2's tests of this slab with Cl, CO and an adatom, a finer k-mesh than the energies' moved an energy of adsorption by up to 0.02 eV (1.8%), a wider cell (where the site was the same) by 0.03 eV (2.3%), and more held layers by 0.09 eV (7.4%), where the percentages are of those energies' mean size. Its outer atoms shift off their symmetric places, in patterns that lie within 0.02 eV a cell of one another. The film is taken to be this form of the crystal, though it may grow in another, or be amorphous.", "method": "Plane-wave PAW DFT in our DFT code. rev-vdW-DF2 made the structures and vibrations, from starts that learned potentials proposed, and r²SCAN+rVV10, optB88-vdW and RPBE are single points on those structures. optB88-vdW is close kin to rev-vdW-DF2, so their agreement shows little, and RPBE has no dispersion, so it binds large fragments too weakly. A star marks what is adsorbed. Each fragment is alone in its cell on a clean face, where a film that grows is crowded and rough. Energies are electronic, with no zero-point energy unless they say so. The slab is Mo24Si60, with its lowest 48 atoms held, in a cell of 1.24 nm² by 25 Å, with a dipole correction. Its k-mesh is 2×2 shifted for structures and 3×3 for energies, which are extrapolated from a Gaussian smearing of 0.2 eV. Each energy had a search for lower electronic states. rev-vdW-DF2's also tested for a magnet, and the other methods have spin only where it found one. Wavenumbers are with the slab held still, so by the reduced mass the stretch of a bond to one of its atoms is too low, by up to about half where that atom is much the lighter. Reactants and products are each at their lowest found, and apart, from runs that aren't among those timed here. Atoms count as bonded within 1.22 times the sum of their covalent radii plus 0.1 Å, and hollows of different stacking aren't told apart.", "search": "The learned potential PET-MAD began 18 scans and 40 guesses with the bonds half made, and refined the lowest, which it also tried at 24 other places. Another learned potential climbed from 32 copies of the lowest tops. DFT tried 3 of the lowest paths, and a lower one may exist. Moves between sites and conformers are taken to be faster than the step. One calculator jumped between all these structures, which is the likely cause of any warning on its trajectory's energy.", "known_errors": ["Against 15 barriers of small molecules on Ru, Rh, Ir and NiAl, derived from measurements (three are those of functionals that match molecular beams, one of them RPBE), the mean absolute error was 0.41 eV (46% of the mean size) in rev-vdW-DF2, 0.50 (55%) in r²SCAN+rVV10, 0.35 (39%) in optB88-vdW and 0.16 (18%) in RPBE. On average rev-vdW-DF2 put the 7 from the gas 0.56 eV (77%) too low, the 5 splittings on the surface 0.29 eV (31%) too low and the 3 recombinations 0.28 eV (22%) too high. In rev-vdW-DF2, 29 differences between them of over 0.2 eV (0.87 on average) were 58% off, and 86% had the right sign. So rev-vdW-DF2 missed our pass mark (0.2 eV and 25%, with differences under 50% off and 85% right in sign). RPBE met it. Trends between faces are barely tested. No measured case had a halogen, a precursor or a large ligand, or was on Mo or a silicide.", "In all 26 whole reactions that were checked against tabulated enthalpies (of metal halides, carbonyls and RuO₄), all four methods put the way from the gaseous precursor to the film too far uphill, by a mean 1.6 to 1.9 eV a molecule (47% to 57% of the mean size). Their spread doesn't show this error, and how it's shared among the steps is unknown.", "A random 162 steps were searched again on PET-MAD alone, about three times as hard and from another seed. In rev-vdW-DF2 its top was over 0.1 eV lower (about 14% of a typical barrier) in 24, and that much higher in 11. Only 10 of the lower ones were converged saddles that lead to the products, and those were at most 0.5 eV lower.", "As a test of the program alone, VASP made r²SCAN+rVV10 single points on the same structures for 1099 steps of smaller fragments without spin. Its barriers differed from our DFT code's by a mean 0.004 eV (0.6% of their mean size), and by at most 0.03."], "outcome": "The top is a saddle that was converged on DFT's forces, with a negative curvature along its mode. DFT relaxations from its two sides gave the structures before and after it. Those could stop at 0.05 eV/Å, so either may be a shelf and no true minimum.", "top_above_the_reactants_eV": {"rev-vdW-DF2": 0.35, "r²SCAN+rVV10": 0.42, "optB88-vdW": 0.36, "RPBE": 0.38, "range": "0.07 eV, 19% of their mean size (0.07 eV without RPBE)"}, "reaction_energy_eV": {"rev-vdW-DF2": -0.28, "r²SCAN+rVV10": -0.41, "optB88-vdW": -0.27, "RPBE": -0.44, "range": "0.17 eV, 49% of their mean size (0.14 eV without RPBE)", "signs": "agree"}, "rates": {"about": "By transition-state theory, at kT/h over the highest in free energy of the top and the two sides, with no tunnelling, diffusion or count of equivalent paths. Where two fragments meet, a constant is per site, and is to be multiplied by both coverages. The adsorbate's atoms vibrate harmonically on a rigid slab, with imaginary modes and those under 50 cm⁻¹ raised to that, which understates the entropy of what is loosely bound.", "°C": [200, 300, 400], "forward": {"rev-vdW-DF2_zero_point_change_to_the_top_eV": -0.01, "rev-vdW-DF2_prefactor_over_the_top_at_300_°C_per_s": "2.1e+12", "log10_rate_constant_per_s": {"rev-vdW-DF2": [8.7, 9.4, 9.8], "r²SCAN+rVV10": [8.0, 8.8, 9.3], "optB88-vdW": [8.6, 9.2, 9.7], "RPBE": [8.4, 9.1, 9.6], "range": [0.7, 0.6, 0.5], "range_without_RPBE": [0.7, 0.6, 0.5]}}, "backward": {"rev-vdW-DF2_zero_point_change_to_the_top_eV": 0.0, "rev-vdW-DF2_prefactor_over_the_top_at_300_°C_per_s": "2.0e+12", "log10_rate_constant_per_s": {"rev-vdW-DF2": [5.6, 6.8, 7.6], "r²SCAN+rVV10": [3.5, 5.0, 6.1], "optB88-vdW": [5.6, 6.8, 7.6], "RPBE": [3.7, 5.2, 6.2], "range": [2.1, 1.8, 1.5], "range_without_RPBE": [2.1, 1.8, 1.5]}}}, "in_rev-vdW-DF2": {"apart": {"MoO2Cl*": "Mo to 2 Mo and 5 Si; O to 1 Si (×2)", "MoO2*": "Mo to 2 Mo and 5 Si; O to 1 Si (×2)", "Cl*": "Cl to 1 Si"}, "along_the_path": {"before": {"eV_against_the_top_on_the_structures_mesh": -0.34, "parting_Mo1–Cl2_Å": 2.36, "bonded": "Mo to 2 Mo and 5 Si; O to 1 Si (×2)"}, "top": {"eV_against_the_top_on_the_structures_mesh": 0.0, "parting_Mo1–Cl2_Å": 2.77, "bonded": "Mo to 2 Mo and 5 Si; Cl to 1 Si; O to 1 Si (×2)"}, "after": {"eV_against_the_top_on_the_structures_mesh": -0.56, "parting_Mo1–Cl2_Å": 4.5, "bonded": "Mo to 2 Mo and 5 Si; Cl to 1 Si; O to 1 Si (×2)"}}, "at_the_top": {"bonds_to_the_slab_Å": {"Mo1–Si(s)": [2.56, 2.59, 2.71, 2.77, 2.91], "Mo1–Mo(s)": [3.17, 3.36], "Cl2–Si(s)": [2.54], "O3–Si(s)": [1.66], "O4–Si(s)": [1.71]}, "own_bonds_Å": {"Mo1–Cl2": 2.77, "Mo1–O3": 1.96, "Mo1–O4": 1.91}, "bader_charge_e": -1.99, "bader_charges_e": {"Mo1": 1.19, "Cl2": -0.58, "O3": -1.32, "O4": -1.28}, "work_function_eV": {"clean": 4.58, "with_it": 5.08}, "d_band_centre_of_the_bonded_atoms_when_clean_eV": -0.28, "largest_move_of_a_slab_atom_Å": 0.5, "wavenumbers_cm-1": "100i 77 117 141 178 199 223 269 509 513 568 631", "structure_Å": "Mo1 0.00 0.00 0.87; Cl2 2.32 0.75 2.20; O3 0.66 -1.73 1.52; O4 -1.66 0.72 1.47; Si(s) -0.15 0.03 -1.71; Mo(s) 2.27 -0.72 -1.22; Mo(s) -0.92 2.49 -1.19; Si(s) -1.73 -1.60 -0.46; Si(s) 1.42 1.66 -0.47; Si(s) 0.90 -2.49 0.06; Si(s) -2.60 1.04 0.07; Si(s) 3.71 1.07 0.10"}}, "doubts": ["Some of these results are doubtful; see the notes after them."], "notes_on_the_results": {"doubts": ["MoO2Cl* moves distant atoms of the slab by up to 0.41 Å, so its energy may include a change of the face itself.", "The top moves distant atoms of the slab by up to 0.45 Å, so its energy may include a change of the face itself."]}, "run_times": ["a search for a fragment's poses with the learned potential PET-MAD (88 atoms): 703 s on 16 vCPUs (AMD EPYC).", "a search for a step's saddles with the learned potential PET-MAD (88 atoms): 998 s on 16 vCPUs (AMD EPYC).", "rev-vdW-DF2 search for a saddle and its ends in our DFT code, with the learned potential PET-MAD choosing the steps, 2 runs (88 atoms): 257 to 1,662 s each on 16 vCPUs (AMD EPYC).", "rev-vdW-DF2 relaxation of a slab in our DFT code (84 atoms): 23 s on 16 vCPUs (AMD EPYC).", "rev-vdW-DF2 single point on a slab in our DFT code, with a search for lower electronic states, 3 runs (84 to 88 atoms): 16 to 266 s each on 16 vCPUs (AMD EPYC).", "r²SCAN+rVV10 single point on a slab in our DFT code, with a search for lower electronic states, 2 runs (84 to 88 atoms): 92 to 151 s each on 16 vCPUs (AMD EPYC).", "optB88-vdW single point on a slab in our DFT code, with a search for lower electronic states, 2 runs (84 to 88 atoms): 29 to 93 s each on 16 vCPUs (AMD EPYC).", "RPBE single point on a slab in our DFT code, with a search for lower electronic states, 2 runs (84 to 88 atoms): 39 to 41 s each on 16 vCPUs (AMD EPYC).", "searches for saddles and their ends with a learned potential, and not DFT (88 atoms): 33 s on one shared H100.", "rev-vdW-DF2 force constants of an adsorbate by finite differences in our DFT code (88 atoms): 672 s on 16 vCPUs (AMD EPYC)."]}